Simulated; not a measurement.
{"formula": "NaBaNbSe4", "space_group": "P2_1/m", "property": "band gap", "method": {"name": "HSE06, without phonons or spin–orbit coupling, but for the values that name the coupling", "program": "dft", "known_error": "In our tests on 150 semiconductors to which it gave 1 to 4 eV, HSE06 missed the measured gap by 0.3 eV on average, and was up to about 1 eV too narrow in ionic ones."}, "notes": ["Coordinates of k are in the reciprocal axes of the conventional cell."], "structure": {"cell": {"a": 7.041, "b": 7.104, "c": 8.801, "beta": 107.75}, "sites": [["Na", "2e", 0.232, 0.25, 0.0526], ["Ba", "2e", 0.2585, 0.25, 0.5643], ["Nb", "2e", 0.7769, 0.25, 0.1854], ["Se", "2e", 0.5855, 0.25, 0.3711], ["Se", "2e", 0.5856, 0.25, 0.9128], ["Se", "4f", -0.0047, 0.0102, 0.7558]], "relaxed_in": "r²SCAN+rVV10", "starting_structure": "a calculated one from the Alexandria database"}, "values": {"band_gap_eV": 2.21, "gap_type": "indirect", "valence_top_at": "zone-boundary point k = (0.5, 0, −0.5)", "conduction_bottom_at": "Γ", "least_direct_gap_eV": 2.26, "least_direct_gap_at": "Γ", "band_gap_with_spin_orbit_eV": 2.2}, "ground_state": {"method": "r²SCAN+rVV10", "program": "dft", "energy_above_hull_meV_per_atom": 17, "band_gap_eV": 1.73, "magnetic_order": "none"}, "notes_on_the_results": {"notes": ["The gap with spin–orbit coupling is HSE06's, less the 0.01 eV that the coupling takes from the gap in r²SCAN on this structure."]}, "run_times": {"this_property": ["HSE06 single point with band energies (14 atoms, 24 k-points, bands at 4 k-points): 29 s on 16 vCPUs (Intel Xeon).", "r²SCAN single point (14 atoms, 24 k-points): 15 s on 4 vCPUs (Intel Xeon).", "r²SCAN single point (14 atoms, 96 k-points): 6 s on 16 vCPUs (AMD EPYC).", "r²SCAN single point with band energies (14 atoms, 24 k-points, bands at 73 k-points): 9 s on 16 vCPUs (AMD EPYC).", "r²SCAN single point with band energies (14 atoms, 24 k-points, bands at 20 k-points): 26 s on 4 vCPUs (Intel Xeon).", "r²SCAN+SOC single point with band energies (14 atoms, 24 k-points, with a search for the band edges over many further k-points): 27 s on 16 vCPUs (Intel Xeon).", "Together these used 22 vCPU-minutes.", "Of these, the runs added for a study of the band edges with spin–orbit coupling (methods run: r²SCAN, r²SCAN+SOC) used 14 vCPU-minutes.", "A calculation may also rest on runs that weren't added for it."]}}